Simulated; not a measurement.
{"formula": "Li2YInS4", "space_group": "P2/m", "property": "orbital make-up of the electronic states", "method": {"name": "r²SCAN, with Löwdin's projections of the states", "program": "our DFT code", "known_error": "In our tests on 61 crystals, our DFT code and VASP agreed within 0.05 eV on a centre and 1 point on a share nine times in ten, but another choice of orbitals often changes a share by 10 to 60% of itself, and typically moves a centre by 0.1 eV, or by 0.3 for an early metal's d and 0.7 for a metal's p."}, "notes": ["Our DFT code projects the states on free atoms' orbitals, made orthogonal by Löwdin's method, and our own script averages over energy, so counts and shares are approximate.", "A shell's centre is the mean energy of the middle 80% of its filled states, over all its element's atoms, and its marks are the means around their 10% and 90% points. Its count includes its share of the bonds, so a formally empty shell has one too.", "Energies are from the valence-band top, and states are counted down to −17 eV. A shell may have gaps between its marks, so its centre is a mean and needn't be a level. Weight in a distant band can pull a mark far out, and the centre too.", "The shares of the highest filled and the lowest empty state are means over any states that are degenerate with them. Those within 0.3 eV can differ, since a flatter band nearby can outweigh that state.", "The rest of the states lies in shells that aren't named, such as most elements' outer s, or in no orbital, as between the atoms. Most metals' empty p shells aren't projected on, so their neighbours' counts and shares take in part of that weight.", "The d shell of Y is wide enough to take in part of the neighbours' states, so its weight in the filled states can be too high.", "These states are calculated without spin–orbit coupling, which would split In 5p.", "The remaining notes are on the crystal's structure and ground state.", "The gap in r²SCAN is typically 20 to 30% too narrow, by our tests."], "values": {"filled_shells": {"Y 4d": {"electrons_per_atom": 1.8, "centre_eV": null, "lower_mark_eV": null, "upper_mark_eV": -1.0}, "In 5s": {"electrons_per_atom": 0.9, "centre_eV": -5.73, "lower_mark_eV": -12.2, "upper_mark_eV": -4.0}, "In 5p": {"electrons_per_atom": 1.5, "centre_eV": null, "lower_mark_eV": null, "upper_mark_eV": -1.7}, "S 3p": {"electrons_per_atom": 4.9, "centre_eV": -1.69, "lower_mark_eV": -3.6, "upper_mark_eV": -0.4}}, "shares_within_0.3_eV_of_the_valence_band_top_percent": {"S 3p": 96, "Y 4d": 1, "the rest": 2}, "shares_within_0.3_eV_of_the_conduction_band_bottom_percent": {"In 5s": 47, "Y 4d": 22, "S 3p": 17, "the rest": 14}, "shares_of_the_highest_filled_state_percent": {"S 3p": 98, "the rest": 2}, "shares_of_the_lowest_empty_state_percent": {"In 5s": 50, "Y 4d": 17, "S 3p": 15, "the rest": 18}}, "structure": {"cell": {"a": 6.586, "b": 3.831, "c": 6.604, "beta": 109.58}, "sites": [["Li", "1a", 0, 0, 0], ["Li", "1f", 0, 0.5, 0.5], ["Y", "1e", 0.5, 0.5, 0], ["In", "1g", 0.5, 0, 0.5], ["S", "2m", 0.248, 0, 0.7462], ["S", "2n", 0.2558, 0.5, 0.2636]], "relaxed_in": "r²SCAN", "starting_structure": "a calculated one from the Alexandria database"}, "ground_state": {"method": "r²SCAN", "program": "our DFT code", "energy_above_hull_meV_per_atom": 43, "magnetic_order": "none"}, "notes_on_the_results": {"notes": ["Part of Y 4d lies far down, among the s bands, which pull its lower mark down to −11.4 eV, and can pull its centre too, which comes out at −3.31 eV, so neither is given as a value.", "Part of In 5p lies far down, among the s bands, which pull its lower mark down to −11.9 eV, and can pull its centre too, which comes out at −5.74 eV, so neither is given as a value."]}, "run_times": {"this_property": ["Our DFT code, r²SCAN single point with density of states (8 atoms, 112 k-points, 1,215-point k-mesh for the density of states): 21 s on 16 vCPUs (Intel Xeon)."]}}